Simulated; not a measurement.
{"formula": "La2Ni2Cu3", "space_group": "C2/m", "property": "Bader charges", "method": {"name": "r²SCAN, with Bader's analysis of the density", "program": "our DFT code", "known_error": "In our tests on over 100 crystals, our DFT code's and VASP's mean charges of an element differed by 0.01 e in the median, and by about 0.3 e at most, in perchlorates, where our DFT code's match a calculation with all the electrons."}, "notes": ["Sites are numbered by element in the order of the structure's list, and are given only where an element's atoms differ by 0.05 e or more.", "A Bader charge is not an oxidation state: in a salt it's usually smaller, and in an alloy it also counts how the atoms share the space.", "Our own script averages the atoms' charges, and gives any maximum of the density on a bond between two like atoms of a non-metal or metalloid to those atoms.", "Electrons between the atoms, as in an electride, count as an atom's unless the density has a maximum there."], "values": {"mean_charges_e": {"La": 1.25, "Ni": -0.6, "Cu": -0.44}, "charges_of_unlike_sites_e": {"Cu1": -0.39, "Cu2": -0.46}, "mean_basin_volumes_Å3": {"La": 22.0, "Ni": 15.5, "Cu": 16.2}}, "structure": {"cell": {"a": 9.806, "b": 4.068, "c": 6.933, "beta": 116.87}, "sites": [["La", "4i", 0.3716, 0, 0.2425], ["Ni", "4i", 0.3681, 0, 0.8116], ["Cu", "2a", 0, 0, 0], ["Cu", "4i", 0.1567, 0, 0.4273]], "relaxed_in": "r²SCAN", "starting_structure": "a calculated one from the Alexandria database"}, "ground_state": {"method": "r²SCAN", "program": "our DFT code", "energy_above_hull_meV_per_atom": 28, "magnetic_order": "none"}, "run_times": {"this_property": ["Our DFT code, r²SCAN single point with Bader charges (7 atoms, 720 k-points): 57 s on 4 vCPUs (AMD EPYC)."]}}